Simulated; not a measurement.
{"formula": "Y4SnGeSe2", "space_group": "I-4m2", "property": "relaxed structure and formation energy", "method": {"name": "r²SCAN+rVV10", "program": "dft"}, "notes": ["A learned potential took the relaxation's first steps, and DFT finished it. No distortion of lower symmetry was looked for, except any that an order of spins or orbitals brings, so the crystal may be unstable against one.", "The values with spin–orbit coupling rest on a further run, with no atom moved. All the others leave it out.", "The hull is built from a list of measured and predicted phases of these elements, in the same method. Most of those were relaxed by a learned potential and then loosely by DFT, which in a few left the potential's cell as it was.", "In our tests the cohesive energies of 22 transition metals missed by 0.4 eV per atom on average, and a compound carries its elements' errors in proportion.", "The states at the Fermi level are averaged over about 0.1 eV.", "A label such as Y1 counts that element's sites, in the structure's order.", "Our list of phases has no other structure of this formula, so none was compared."], "values": {"formation_energy_eV_per_atom": -1.569, "energy_above_hull_meV_per_atom": 36, "cohesive_energy_eV_per_atom": 5.36, "band_gap_eV": 0.0, "states_at_fermi_level_per_eV_per_atom": 0.14, "unenhanced_sommerfeld_coefficient_mJ_per_K2_per_mol_of_atoms": 0.33, "density_g_per_cm3": 5.66, "volume_Å3_per_atom": 25.83, "magnetic_order": "none", "formation_energy_with_spin_orbit_eV_per_atom": -1.57, "band_gap_with_spin_orbit_eV": 0.0, "states_at_fermi_level_with_spin_orbit_per_eV_per_atom": 0.14, "dimensions_of_bonding": 3, "is_polar": false, "nearest_neighbours_Å": {"Y–Ge": 2.89, "Y–Se": 2.92, "Y–Sn": 2.95}, "neighbours": {"Y1": "3 Se (1 at 2.92 and 2 at 2.95 Å), 2 Ge at 2.95 Å and 1 Sn at 3.00 Å", "Y2": "1 Ge at 2.89 Å, 2 Sn at 2.95 Å and 3 Se (2 at 2.95 and 1 at 3.03 Å)", "Sn": "6 Y (4 at 2.95 and 2 at 3.00 Å) [octahedron]", "Ge": "6 Y (2 at 2.89 and 4 at 2.95 Å) [octahedron]", "Se1": "6 Y (2 at 2.92 and 4 at 2.95 Å) [SeY₆ octahedron]", "Se2": "6 Y (4 at 2.95 and 2 at 3.03 Å) [SeY₆ octahedron]"}, "lowest_mixture_of_other_formulas": [{"formula": "Y3GeSe2", "space_group": "Immm", "share_of_atoms": 0.75, "formation_energy_eV_per_atom": -1.843, "structure_is_from": "OQMD"}, {"formula": "YSn", "space_group": "Cmcm", "share_of_atoms": 0.25, "formation_energy_eV_per_atom": -0.891, "structure_is_by_analogy": true}], "energy_above_that_mixture_meV_per_atom": 36}, "structure": {"cell": {"a": 5.907, "c": 11.845}, "sites": [["Y", "4e", 0, 0, 0.2534], ["Y", "4f", 0, 0.5, 0.0057], ["Sn", "2a", 0, 0, 0], ["Ge", "2c", 0, 0.5, 0.25], ["Se", "2b", 0, 0, 0.5], ["Se", "2d", 0, 0.5, 0.75]], "relaxed_in": "r²SCAN+rVV10", "before_relaxation": {"source": "a calculated one from the Alexandria database", "space_group": "I-4m2", "cell": {"a": 5.939, "c": 11.898}, "sites": [["Y", "4e", 0, 0, 0.2543], ["Y", "4f", 0, 0.5, 0.0049], ["Sn", "2a", 0, 0, 0], ["Ge", "2c", 0, 0.5, 0.25], ["Se", "2b", 0, 0, 0.5], ["Se", "2d", 0, 0.5, 0.75]]}}, "notes_on_the_results": {"notes": ["Through its 3 Se, each Y shares edges with 2 Y, and corners with 11 Y (Y–Se–Y 89 to 180°). That count leaves out Sn and Ge.", "The formation energy is relative to hcp Y (ferromagnetic in r²SCAN+rVV10, unlike the real metal; the moments lower that metal by about 40 meV per Y atom), grey Sn, diamond Ge and trigonal Se.", "No lower state came from starting with parallel spins.", "It has no gap, as the valence and conduction bands overlap, by at least 0.59 eV.", "With spin–orbit coupling it has no gap, as the valence and conduction bands overlap by at least 0.56 eV. Without it there is none, as they overlap by at least 0.59 eV. The two overlaps come from different k-points, so a change in them needn't all be the coupling's."], "on_the_method": {"known_error": "On compounds with a large volume per atom in our tests, it missed measured formation enthalpies by 0.06 eV per atom and volumes by 1.7% on average. Its competing phases and elements may have used any of our builds. Put on one zero, their energies agreed within 0.13 meV per atom in nine of ten, but about one magnetic run in fifty ended in another state."}}, "run_times": {"relaxation_and_ground_state": ["The learned potential PET-MAD, first guess at the structure, which DFT may not use (8 atoms): 12 s on 4 vCPUs (AMD EPYC).", "r²SCAN+rVV10 single point, 5 runs (8 atoms): from 15 s (147 k-points, light settings) to 37 s (75 k-points, spin-polarised) on 4 vCPUs (Intel Xeon), summing to 1.9 min.", "r²SCAN+rVV10 relaxation (8 atoms, 200 k-points, 5 steps): 7 s on 16 vCPUs (AMD EPYC).", "r²SCAN+rVV10 single point with band energies, 2 runs (8 atoms, 245 k-points): 9 s (bands at 105 k-points) and 18 s (bands at 302 k-points) on 16 vCPUs.", "r²SCAN+rVV10 single point with band energies, 2 runs (8 atoms, 245 k-points): 23 s (bands at 10 k-points) and 36 s (bands at 20 k-points) on 4 vCPUs (Intel Xeon).", "r²SCAN+rVV10 single point with density of states (8 atoms, 5×5×5 k-mesh, 10×10×10 k-mesh for the density of states): 9 s on 16 vCPUs (AMD EPYC).", "r²SCAN+rVV10+SOC single point with density of states (8 atoms, 5×5×5 k-mesh, 10×10×10 k-mesh for the density of states): 20 s on 16 vCPUs (AMD EPYC).", "r²SCAN+rVV10+SOC single point with band energies (8 atoms, 5×5×5 k-mesh, bands at 12 k-points): 12 s on 16 vCPUs (AMD EPYC).", "Together these used 32 vCPU-minutes."]}}